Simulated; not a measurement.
{"formula": "CuBSe2", "space_group": "Pna2_1", "property": "band gap under pressure", "method": {"name": "r²SCAN, from cells of slightly less and more volume with the shape and atoms relaxed, at 0 K", "program": "dft", "known_error": "In our tests of r²SCAN on nine mostly stiff crystals without moments, the gap's dE/d ln V was on average 1.0 eV from the measured one and its dE/dP 7 meV per GPa, though a soft crystal's error per GPa can be many times that."}, "notes": ["The remaining notes are on the crystal's structure and ground state.", "r²SCAN puts Cu's and Ag's filled d levels too high, so such a compound's gap is typically 0.6 to 1.1 eV too narrow, and can close."], "caution": "Some of these results are doubtful; see the notes after them.", "structure": {"cell": {"a": 6.137, "b": 7.381, "c": 5.986}, "sites": [["Cu", "4a", 0.0876, 0.1257, 0], ["B", "4a", 0.0647, 0.6266, 0.0084], ["Se", "4a", 0.0577, 0.6044, 0.6558], ["Se", "4a", 0.1072, 0.144, 0.607]], "relaxed_in": "r²SCAN", "starting_structure": "a calculated one from the Alexandria database"}, "values": {"gap_slope_with_pressure_meV_per_GPa": 7.9, "gap_slope_with_log_volume_eV": -0.76, "least_direct_gap_slope_with_log_volume_eV": -1.52, "hydrostatic_bulk_modulus_GPa": 96.3}, "ground_state": {"method": "r²SCAN", "program": "dft", "energy_above_hull_meV_per_atom": 44, "band_gap_eV": 1.86, "magnetic_order": "none"}, "notes_on_the_results": {"notes": ["With 2% less and more volume (steps of 0.02 in ln V), and the shape and atoms relaxed, the pressure changes by +2.02 and −1.83 GPa, which is a bulk modulus of 96.3 GPa. Each 1% of volume changes a by 0.34%, b by 0.35% and c by 0.31%.", "The r²SCAN gap changes by +15 meV when squeezed and by −15 meV when stretched, so dE/d ln V is −0.76 eV and dE/dP is 7.9 meV per GPa.", "The least direct gap changes by +31 meV when squeezed and by −30 meV when stretched, so its dE/d ln V is −1.52 eV and its dE/dP is 15.8 meV per GPa.", "A slope of under 1 eV in the volume is within the method's error, so even its sign is unsure."]}, "run_times": {"this_property": ["r²SCAN relaxation in a fixed cell, 6 runs (16 atoms, 150 k-points): from 21 s (2 steps) to 36 s (4 steps) on 16 vCPUs (AMD EPYC), summing to 2.8 min.", "r²SCAN single point with band energies, 3 runs (16 atoms, 36 k-points, bands at 50 k-points): 11 to 15 s each on 16 vCPUs (AMD EPYC), summing to 39 s.", "Together these used 55 vCPU-minutes."]}}